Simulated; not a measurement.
{"material": "amorphous W₆₄Nb₃₆", "family": "amorphous metals", "design": {"base": "W", "second": "Nb", "second_percent": 36, "third": null, "third_percent": 0, "fourth": null, "fourth_percent": 0}, "nominal_atomic_percent": {"Nb": 36.0, "W": 64.0}, "method": "One cell of this glass, which learned potentials quenched from the melt and DFT then relaxed. One cell's values scatter about the glass's. So fast a quench leaves more disorder than a real glass has, and the composition may really crystallise or unmix. VASP then calculated the cells in r²SCAN at one k-point, without spin. A cell counts as relaxed if no force is over 0.15 eV/Å. For the moduli, our DFT code relaxed the atoms of this cell further, to a tolerance of 0.01 eV/Å, in r²SCAN at one k-point, at VASP's volume and with spin treated as in VASP. No atom moved by more than 0.02 Å. Our DFT code then relaxed the atoms again under each of six strains, at ±1%. A cell gives no moduli if an atom then moves by over 0.15 Å. One k-point is coarse for a metal, so a finer mesh could move the moduli either way. The moduli are Voigt's averages, an upper bound. Neighbours are counted within the mean of their solid-angle shells, and their means are over the atoms. The mean bond length averages each kind of bond's median. The formation energy is from the elements' crystals and molecules, whose runs had their own cutoff and k-meshes, with no correction.", "check_against_measurements": {"summary": "Against measurements on amorphous metals, this method's mean error, and its root-mean-square error in a change, were: density 3% high and 9% (31 cases); Young's modulus 9% low and 17% (58 cases, and 2 with no value). Over amorphous materials of all sorts, they were 1% high and 2% for 50 bond lengths, and 1% high and 13% for 53 coordination numbers. No formation energy or thermal conductivity was compared. Magnetisations were compared almost only for alloys rich in Fe, Co and Ni. The spins start parallel, so a dilute alloy can keep a moment here and really be no ferromagnet, as Co₄₅Y₅₅ did, with 0.12 T. Moduli for which DFT relaxed the atoms under strain, as here, weren't compared with measurements. In those that were, a learned potential proposed how the atoms shift, which relaxes them less fully, and so gives stiffer values. So this record's method is probably further below measured moduli, on average, than that comparison shows.", "properties": {"density": {"bar": "missed, with an error in a change of 9%, against a bar of 5.5% and 80% for predicting no change", "least_change_taken_as_resolved": "10%"}, "Young's modulus": {"bar": "unchecked", "least_change_taken_as_resolved": "22%"}}}, "atoms_in_the_cell": {"Nb": 36, "W": 64}, "density_g_per_cm3": 14.525, "youngs_modulus_gpa": 130.643, "mean_coordination": 12.72, "mean_bond_length_angstrom": 2.925, "formation_energy_ev_per_atom": 0.359, "bulk_modulus_gpa": 227.906, "shear_modulus_gpa": 46.51, "failures": [], "structure_from_the_learned_potential": {"cubic_cell_side_angstrom": 11.985, "positions_angstrom": {"Nb": [[11.041, 2.021, 2.295], [1.993, 9.316, 7.914], [1.949, 2.292, 1.557], [7.022, 8.098, 8.229], [4.227, 4.303, 6.855], [10.84, 6.74, 2.224], [0.963, 6.965, 3.938], [2.269, 9.649, 4.646], [10.819, 4.386, 4.009], [1.635, 4.491, 5.416], [7.214, 10.618, 10.431], [8.726, 8.865, 2.84], [8.751, 6.898, 0.467], [11.147, 4.113, 0.592], [9.332, 1.354, 0.318], [6.434, 5.454, 8.72], [5.985, 1.019, 3.453], [6.9, 2.118, 0.409], [6.409, 3.665, 5.096], [1.414, 6.603, 0.643], [5.905, 3.806, 2.274], [3.66, 3.001, 3.864], [4.164, 10.395, 2.735], [9.861, 0.772, 7.379], [6.372, 5.023, 11.522], [5.102, 0.487, 10.855], [1.634, 3.563, 8.407], [11.05, 5.716, 6.714], [8.397, 2.509, 3.216], [5.03, 9.451, 6.323], [4.471, 9.926, 11.94], [4.396, 7.064, 11.184], [11.012, 2.304, 9.821], [8.098, 1.267, 9.738], [3.288, 7.227, 5.547], [3.587, 7.608, 2.144]], "W": [[5.002, 1.373, 5.971], [9.667, 8.161, 7.316], [11.129, 6.393, 11.167], [7.667, 8.367, 5.536], [6.91, 7.953, 10.881], [1.618, 6.273, 7.376], [9.159, 3.682, 8.29], [6.771, 10.561, 4.395], [4.233, 2.844, 11.859], [1.401, 9.191, 1.683], [8.132, 10.576, 7.69], [6.297, 6.452, 1.723], [3.655, 5.0, 1.147], [2.259, 8.724, 10.862], [4.88, 9.573, 9.117], [4.19, 0.751, 1.517], [11.457, 9.697, 3.616], [11.809, 7.841, 9.048], [8.634, 4.425, 1.507], [10.514, 0.991, 4.649], [9.095, 3.268, 5.744], [3.272, 11.438, 6.989], [7.784, 0.761, 5.465], [4.52, 5.496, 3.845], [6.97, 2.409, 7.394], [2.329, 1.968, 6.309], [2.193, 1.687, 10.482], [11.608, 2.662, 6.669], [1.464, 4.072, 11.396], [5.662, 8.03, 3.848], [3.045, 11.284, 9.638], [0.918, 2.143, 4.166], [11.104, 10.332, 7.978], [0.143, 1.052, 11.881], [9.123, 6.297, 9.296], [4.106, 7.126, 8.297], [3.198, 0.336, 4.356], [8.85, 4.004, 10.85], [8.369, 5.799, 6.505], [11.205, 8.734, 0.212], [0.879, 0.524, 8.376], [3.883, 1.855, 8.468], [0.407, 10.443, 10.466], [6.402, 8.95, 1.352], [0.532, 11.619, 5.861], [9.685, 10.338, 5.474], [1.178, 11.769, 2.808], [9.463, 8.914, 9.963], [2.227, 11.435, 0.274], [0.152, 8.575, 6.104], [1.284, 4.636, 2.592], [5.883, 11.982, 8.191], [5.856, 6.431, 6.101], [11.072, 11.098, 1.358], [11.485, 4.824, 9.169], [6.03, 3.0, 9.688], [10.123, 7.394, 4.742], [3.812, 4.562, 9.874], [10.119, 11.622, 10.154], [6.698, 11.51, 1.315], [7.882, 5.835, 3.815], [1.811, 6.308, 9.877], [8.803, 10.114, 0.424], [8.847, 11.692, 2.957]]}}, "structure_relaxed_by_dft": {"cubic_cell_side_angstrom": 11.999, "positions_angstrom": {"Nb": [[10.995, 2.048, 2.338], [2.056, 9.265, 7.937], [1.807, 2.263, 1.54], [7.097, 8.115, 8.284], [4.242, 4.333, 6.873], [10.824, 6.781, 2.231], [1.013, 7.007, 3.928], [2.29, 9.679, 4.621], [10.713, 4.59, 3.924], [1.677, 4.616, 5.422], [7.261, 10.711, 10.489], [8.546, 8.59, 3.025], [8.733, 6.895, 0.44], [11.14, 4.064, 0.57], [9.287, 1.256, 0.221], [6.472, 5.445, 8.736], [5.948, 1.09, 3.436], [6.871, 2.203, 0.283], [6.534, 3.675, 4.963], [1.404, 6.58, 0.764], [5.889, 3.849, 2.227], [3.671, 3.082, 3.918], [4.212, 10.53, 2.747], [9.846, 0.708, 7.257], [6.405, 5.098, 11.484], [5.071, 0.527, 10.799], [1.629, 3.546, 8.436], [11.165, 5.65, 6.777], [8.366, 2.307, 2.986], [5.046, 9.443, 6.467], [4.479, 9.985, 11.977], [4.403, 7.05, 11.327], [10.979, 2.275, 9.714], [8.039, 1.284, 9.577], [3.325, 7.265, 5.668], [3.619, 7.747, 2.275]], "W": [[5.051, 1.415, 5.98], [9.731, 8.1, 7.352], [11.138, 6.396, 11.208], [7.65, 8.306, 5.635], [6.859, 8.045, 10.91], [1.749, 6.267, 7.601], [9.179, 3.68, 8.196], [6.732, 10.574, 4.441], [4.24, 3.033, 11.872], [1.441, 9.181, 1.789], [8.189, 10.555, 7.764], [6.286, 6.56, 1.716], [3.618, 5.105, 1.325], [2.264, 8.743, 10.935], [4.864, 9.595, 9.236], [4.122, 0.885, 1.414], [11.438, 9.644, 3.595], [11.846, 7.832, 9.085], [8.639, 4.411, 1.493], [10.595, 0.508, 4.413], [9.26, 3.126, 5.565], [3.27, 11.434, 6.96], [7.812, 0.752, 5.374], [4.551, 5.586, 3.888], [7.013, 2.595, 7.291], [2.322, 2.003, 6.305], [2.193, 1.685, 10.574], [11.593, 2.671, 6.657], [1.539, 4.075, 11.502], [5.637, 8.091, 3.957], [3.002, 11.351, 9.643], [0.803, 2.197, 4.244], [11.137, 10.304, 7.915], [11.998, 0.952, 11.789], [9.165, 6.276, 9.279], [4.164, 7.152, 8.416], [3.179, 0.415, 4.367], [8.834, 3.99, 10.826], [8.421, 5.743, 6.519], [11.345, 8.727, 0.199], [0.892, 0.567, 8.382], [3.87, 1.832, 8.432], [0.34, 10.389, 10.418], [6.514, 9.104, 1.392], [0.583, 11.605, 5.867], [9.676, 10.27, 5.443], [1.183, 11.759, 2.861], [9.497, 8.919, 10.027], [2.218, 11.439, 0.269], [0.177, 8.568, 6.106], [1.21, 4.576, 2.669], [5.89, 11.964, 8.1], [5.897, 6.381, 6.174], [11.205, 11.123, 1.376], [11.482, 4.812, 9.275], [5.95, 2.977, 9.657], [10.183, 7.373, 4.788], [3.837, 4.568, 9.785], [10.118, 11.652, 10.044], [6.603, 11.68, 1.206], [7.84, 5.895, 3.774], [1.802, 6.286, 10.083], [8.967, 10.099, 0.468], [8.704, 11.466, 2.835]]}}, "run_times": ["tight r²SCAN relaxation in our DFT code, 6 runs (100 atoms): 25 to 71 s each on 16 vCPUs (AMD EPYC).", "r²SCAN relaxations in our DFT code at a strain of each sign, 30 runs (100 atoms): 49 to 129 s each on 16 vCPUs (AMD EPYC, Intel Xeon)."]}